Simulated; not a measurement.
{"formula": "Cs2RbPaSe4", "space_group": "P2/m", "property": "lattice thermal conductivity", "of": {"temperature_K": 600}, "method": {"name": "the phonons' Boltzmann equation with three-phonon, four-phonon and isotope scattering, and wave-like tunnelling between branches, on forces from r²SCAN+rVV10", "program": "The DFT code, phono3py 4.13 and FourPhonon 1.3, with our own scripts for the force constants", "known_error": "In our tests near 300 K, some in PBEsol, crystals that were too anharmonic for this method or had imaginary modes came out at 0.3 to 4 times the measured value."}, "notes": ["Cs and Rb are ordered here on sites with like surroundings, over which a real sample may mix them at random. The conductivity is the ordered model's. Scattering by disorder is left out, so the disordered alloy's may be several times lower, above all where it mixes unlike masses.", "An element's sites are numbered in the order in which the structure lists them.", "Pa is taken as one isotope, and the defects that radioactive decay leaves in a real crystal, which lower its conductivity, are left out.", "Wavevectors q are in the reciprocal axes of the conventional cell.", "The vibrations are calculated without spin–orbit coupling, which can shift them with such heavy atoms.", "The remaining notes are on the crystal's structure and ground state.", "Few compounds of Pa have been made, so a missing competing phase is likelier than usual.", "The gap in r²SCAN+rVV10 is typically 20 to 30% too narrow, by our tests.", "With spin–orbit coupling a gap in r²SCAN+rVV10 is usually too narrow, so it needn't be nearer the real one than the gap without."], "caution": "Some of these results are doubtful; see the notes after them.", "structure": {"cell": {"a": 8.201, "b": 4.399, "c": 8.574, "beta": 107.31}, "sites": [["Cs", "1a", 0, 0, 0], ["Cs", "1e", 0.5, 0.5, 0], ["Rb", "1f", 0, 0.5, 0.5], ["Pa", "1g", 0.5, 0, 0.5], ["Se", "2m", 0.295, 0, 0.6919], ["Se", "2n", 0.3081, 0.5, 0.3141]], "relaxed_in": "r²SCAN+rVV10", "starting_structure": "a calculated one from the Alexandria database"}, "values": {"conductivity_W_per_m_K": null}, "ground_state": {"method": "r²SCAN+rVV10", "program": "dft", "energy_above_hull_meV_per_atom": 0, "magnetic_order": "none"}, "notes_on_the_results": {"notes": ["The conductivity isn't settled, since in displacements as large as thermal motion's at 600 K the cubic forces are 32.6% of the harmonic ones, and we trust force constants of the lattice at rest only up to 30%. The fitted force constants give no imaginary phonon.", "Its phonons' widths are on average 12.2% of their frequencies, where we trust this perturbation theory only up to 8%. Without four-phonon scattering, whose calculated rates are unsure once they are so high, the mean width would be 6.2%. The solution itself came to 0.38 W/(m K), as a mean over directions. That and the figures below may be far off, and count as no values. In our tests, crystals that were too anharmonic mostly came out at 0.4 to 0.9 times their measured conductivities, but CuI at 4 times. The force constants were fitted to the forces in 178 randomly displaced supercells, with Born charges found by perturbation theory with r²SCAN.", "By direction, the solution came to 0.32 W/(m K) along a, 0.49 along b and 0.35 along c.", "The heat capacity is 1.12 MJ/(m³ K). In displacements as large as classical thermal motion's, the cubic forces are 33% of the harmonic ones. The strongest bonds set that figure, which says little of a loosely held atom. Over all the modes, most of which carry little heat, the phonons' widths are on average 12.2% of their frequencies, and would be 6.2% without four-phonon scattering. Four-phonon collisions make 28% of the scattering of those that carry the heat.", "Half of the heat is carried by phonons below 57 cm⁻¹, and nine tenths below 148, in a spectrum that reaches 241. Half is carried by free paths of over 1.6 nm, in modes that hold 6.7% of the heat capacity. Half is carried by phonons that are faster than 1.2 km/s, and half by those that live longer than 1.4 ps. These medians follow whichever modes still carry the heat, so more scattering can raise them.", "By frequency, in steps of 20 cm⁻¹ from zero, the shares of the heat are 20, 17, 16, 15, 9, 4, 6, 6 and 4%, with 3% above 180. By branch, counted from the lowest at each wavevector, the first 6 carry 8, 22, 5, 4, 4 and 4%, and the other 18 together 53%.", "These are the 8 modes with the largest shares of the heat on this mesh of 1,377 wavevectors, each with its number of equivalent wavevectors, its frequency, speed and lifetime, and their joint share: branch 2 at q = (1/9, 0, −1/9), ×2, 9 cm⁻¹, 1.6 km/s, 99 ps, 3.8%; branch 1 at q = (1/9, 0, −1/9), ×2, 8 cm⁻¹, 1.5 km/s, 76 ps, 2.6%; branch 1 at q = (0, 1/17, 0), ×2, 7 cm⁻¹, 1.4 km/s, 53 ps, 1.5%; branch 2 at q = (0, 1/17, 1/9), ×4, 11 cm⁻¹, 1.7 km/s, 18 ps, 1.3%; branch 2 at q = (1/9, 1/17, 1/9), ×4, 14 cm⁻¹, 1.8 km/s, 11 ps, 0.7%; branch 2 at q = (1/9, 1/17, 0), ×4, 11 cm⁻¹, 1.6 km/s, 11 ps, 0.7%; branch 2 at q = (1/9, 1/17, −1/9), ×4, 13 cm⁻¹, 1.9 km/s, 7.1 ps, 0.6%; branch 2 at q = (1/9, 0, 0), ×2, 9 cm⁻¹, 1.9 km/s, 10 ps, 0.6%. The modes nearest Γ also stand for the longer waves that the mesh misses, so their shares, and those of the lowest frequencies, depend on the mesh. The four-phonon rates are sampled at random, so the lifetime and share of a mode that is scattered mostly that way can be far off.", "It would be 45% higher without four-phonon scattering, the same with one isotope of each element, and the same by relaxation times, which treat every collision as resisting the flow. Tunnelling between modes gives 34% of it, or 0.13 W/(m K), which is left out of the shares of the heat above. Our own correction for the longest sound waves, which phono3py's mesh samples poorly, gives 4% of the conductivity. In grains of 100 nm, whose walls scatter every phonon, it is 0.36 W/(m K), or 95% as much. That includes 0.13 W/(m K) of tunnelling, which was calculated again with the walls' scattering added to the modes' widths. Of the heat in those grains, tunnelling aside, half is carried below 61 cm⁻¹ and nine tenths below 149, and the lowest three branches carry 29%. With tunnelling, the conductivity within such a grain is 0.29 W/(m K) along a, 0.47 along b and 0.32 along c. Tunnelling isn't calculated again for the mean values without four-phonon scattering and with one isotope of each element, but is held at 0.13 W/(m K).", "By the fitted force constants, the lowest optical mode at Γ is 18 cm⁻¹, with 80% of its kinetic energy on Cs (75% on Cs1) and 10% on Se; and the lowest mode of the waves that double the cell, at q = (1/2, 1/2, 1/2), is 14 cm⁻¹, with 98% of its kinetic energy on Cs (93% on Cs1). Under 40 cm⁻¹ the fit can be off by tens of cm⁻¹, and can hide a weak instability. A mode can be low because its atoms are heavy, so these shares needn't show which atom is held most loosely.", "At 600 K its phonons are strongly damped. Heat then also shifts their frequencies, which is left out, and can change the value by a third or more.", "A separate calculation of its harmonic spectrum, by frozen waves, found no imaginary mode at its own wavevectors."]}, "run_times": {"this_property": ["Drawing of randomly displaced supercells: 2 s on 4 vCPUs (Intel Xeon).", "r²SCAN+rVV10 single point, 102 runs: from 7 s (40 atoms, 4 k-points) to 35 s (40 atoms, 8 k-points) on 16 vCPUs, summing to 24 min.", "r²SCAN+rVV10 single point, 80 runs: from 27 s (32 atoms, 4 k-points) to 57 s (24 atoms, 2×2×2 k-mesh) on 4 vCPUs (Intel Xeon), summing to 55 min.", "r²SCAN DFPT permittivity and Born charges with their ground state (8 atoms, 80 k-points, 96-point k-mesh for the field's response in a reduced basis, 240-point k-mesh for the sum of the electric susceptibility): 1.8 min on 16 vCPUs (AMD EPYC).", "phono3py and FourPhonon, phonon Boltzmann transport with three-phonon scattering and randomly sampled four-phonon processes, after a fit of force constants to given forces (8 atoms, 1,377 three-phonon q-points): 9.3 min on 16 vCPUs (AMD EPYC).", "Together these used 13 vCPU-hours."]}}